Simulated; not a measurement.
{"layers_of": "SiH", "formula": "SiH", "series": "Only the coverage changes.", "face": "IrSi(011)", "about": "Part of a network of reactions for the thermal atomic layer deposition of IrSi on itself. The slab was cut from the crystal at rev-vdW-DF2's lattice (a = 5.556, b = 3.295, c = 6.265 Å), and is 7.4 Å thick, with its lowest 50% of atoms held and Si outermost. In rev-vdW-DF2 it had the lowest surface energy, by only 1 to 3%, of 38 endings of 9 low-index faces that aren't polar, each in its smallest cell, at chemical potentials midway between those of the film's equilibria with its two neighbouring solids. In rev-vdW-DF2's tests of this slab with Cl, CO and an adatom, a finer k-mesh than the energies' moved an energy of adsorption by up to 0.03 eV (1.6%), and more held layers by 0.07 eV (4.1%), where the percentages are of those energies' mean size.", "method": "Plane-wave PAW DFT in our DFT code. rev-vdW-DF2 made the structures and vibrations, from starts that learned potentials proposed, and r²SCAN+rVV10, optB88-vdW and RPBE are single points on those structures. optB88-vdW is close kin to rev-vdW-DF2, so their agreement shows little. RPBE has no dispersion, so it binds large fragments too weakly, to the slab and to each other. A star marks what is adsorbed. Energies are electronic, with no zero-point energy unless they say so. PET-MAD ran with D3 dispersion. The slab is Ir48Si48, with its lowest 48 atoms held, in a cell of 1.57 nm² by 25 Å, with a dipole correction. Its k-mesh is 2×2 shifted for structures and 2×2 shifted for energies, which are extrapolated from a Gaussian smearing of 0.2 eV. Each energy had a search for lower electronic states. rev-vdW-DF2's also tested for a magnet, and the other methods have spin only where it found one. Each layer is the lowest that was found with every copy whole and touching the slab, and with no atom of the slab over about 1.8 Å from its site. It has to repeat with the cell, so an order that doesn't fit is missed. Copies may not come within bonding distance, of about 1.25 single bonds, except by metal, Si or B atoms, or as bare P. Nothing here tests a layer against breaking up, or against a compound of the film.", "known_errors": ["Against 9 binding energies of H, O and small molecules on Ru, Rh and Ir, derived from measurements, the mean absolute error was 0.33 eV (29% of the mean size) in rev-vdW-DF2, 0.49 (43%) in r²SCAN+rVV10, 0.33 (29%) in optB88-vdW and 0.29 (25%) in RPBE. In rev-vdW-DF2, all of them were too strong. RPBE's error is mostly that of NH₃ and two alkanes, which it binds too weakly or not at all. In rev-vdW-DF2, 7 differences between them of over 0.2 eV (0.61 on average) were 25% off, and 100% had the right sign. So rev-vdW-DF2 missed our pass mark (0.2 eV and 25%, with differences under 50% off and 85% right in sign). Trends between faces are barely tested. No measured case had a halogen, a precursor or a large ligand, or was on Mo or a compound.", "Against the 7 densest layers seen in vacuum on Ru and Rh, the mean absolute error was 0.10 of a layer (17% of the mean size) in rev-vdW-DF2, 0.14 (23%) in r²SCAN+rVV10, 0.10 (17%) in optB88-vdW and 0.08 (14%) in RPBE. Ours end where one more molecule binds by under 30 kT, partly at assumed temperatures, and Cl's and Br's were 56% and 31% too dense in rev-vdW-DF2, though slow sticking may limit the measured ones. Against 2 measured falls of binding with coverage on Ru, the mean absolute error was 0.18 eV (41% of the mean size) in rev-vdW-DF2, 0.15 (34%) in r²SCAN+rVV10, 0.18 (40%) in optB88-vdW and 0.07 (16%) in RPBE. So rev-vdW-DF2 met our pass mark (20% in the layers, and 0.2 eV and 50% in the falls). No measured case was of a large ligand, or on Mo or a compound.", "For 42 random fragments and faces, a search twice as long from another seed differed by 0.010 eV a copy on average over 216 counts (4% of their mean change with coverage), and 0.24 at worst, where no atom of the slab had moved by over 0.8 Å. Where one had, it was 0.037 eV a copy on average over 69 counts (11% of their mean change with coverage), and 0.23 at worst.", "In 54 random cases with no spin in the narrower cells, VASP's r²SCAN+rVV10 gave the changes in a copy's mean energy with coverage within 0.011 eV of this program's on average (2.4% of their mean size), and 0.05 eV at worst."], "search": "At each count the learned potential PET-MAD began 80 to 128 relaxations, of ordered and random arrangements and of changes to the lowest. Another learned potential also ranked the lowest, with short anneals. DFT relaxed up to 4 of each count, and a lower one may exist.", "reaction": "SiH4(g) → SiH* + 1.5 H2(g)", "how_to_read": "A further copy's energy is the mean for those added since the row before. Structures have z from the clean slab's highest atom. Distances between copies leave out H. Only the last listed copy vibrates, with everything else still, and it needn't be a typical one.", "clean_face_in_rev-vdW-DF2": {"sides_Å": [[13.18, 0.0], [-5.57, 11.94]], "repeats_of_its_smallest_cell": 4, "work_function_eV": 4.95, "highest_atoms_Å": "Si 3.93 8.14 -1.54; Si -0.75 11.13 -1.54; Si 8.62 5.16 -1.54; Si 0.13 2.17 -1.54; Si 5.28 11.49 -1.54; Si 6.16 2.53 -1.54; Si -3.21 8.50 -1.54; Si 1.47 5.52 -1.54; Ir 6.87 0.32 -0.82; Ir 2.18 3.30 -0.82; Ir 5.99 9.27 -0.82; Ir -2.50 6.29 -0.82; Ir 1.63 7.85 -0.82; Ir -3.06 10.84 -0.82; Ir 6.31 4.87 -0.82; Ir 11.00 1.88 -0.82; Ir 7.51 11.87 -0.60; Ir 8.39 2.92 -0.60; Ir -0.98 8.88 -0.60; Ir 3.71 5.90 -0.60; Ir 3.34 10.33 -0.60; Ir 4.22 1.38 -0.60; Ir 8.02 7.35 -0.60; Ir -0.47 4.36 -0.60; Si 1.00 10.04 0.00; Si 1.89 1.09 0.00; Si 5.69 7.06 0.00; Si 10.38 4.07 0.00; Si 9.12 0.68 0.00; Si 4.43 3.66 0.00; Si 8.24 9.63 0.00; Si -0.25 6.65 0.00"}, "layers": [{"copies": 1, "per_nm²": 0.6, "each_further_copy_eV": {"rev-vdW-DF2": -0.96, "r²SCAN+rVV10": -1.03, "optB88-vdW": -0.82, "RPBE": -0.72, "range": "0.31 eV, 35% of their mean size (0.21 eV without RPBE)", "signs": "agree"}, "in_rev-vdW-DF2": {"copies_by_their_bonds": {"Si to 4 Ir and 2 Si": 1}, "bonds_to_the_slab_Å": {"Si–Ir": "2.45 to 2.92", "Si–Si": "2.54 to 2.56"}, "mean_bader_charge_e": 0.69, "work_function_eV": 4.84, "largest_move_of_a_slab_atom_Å": 0.24, "the_last_copy's_wavenumbers_cm-1": "173 245 321 513 543 2098", "structure_Å": "Si 5.44 11.25 0.83; H 5.35 11.30 2.32"}}, {"copies": 4, "per_nm²": 2.5, "each_further_copy_eV": {"rev-vdW-DF2": -1.37, "r²SCAN+rVV10": -1.51, "optB88-vdW": -1.22, "RPBE": -0.99, "range": "0.52 eV, 41% of their mean size (0.29 eV without RPBE)", "signs": "agree"}, "mean_of_all_copies_eV": {"rev-vdW-DF2": -1.27, "r²SCAN+rVV10": -1.39, "optB88-vdW": -1.12, "RPBE": -0.92}, "in_rev-vdW-DF2": {"copies_by_their_bonds": {"Si to 2 Ir and 1 Si": 4}, "bonds_to_the_slab_Å": {"Si–Ir": "2.38 to 2.42", "Si–Si": "2.72 to 2.79"}, "to_the_nearest_other_copy_Å": "2.38", "contacts_of_bonding_length_between_copies": {"Si–Si": 2}, "mean_bader_charge_e": 0.59, "work_function_eV": 4.59, "largest_move_of_a_slab_atom_Å": 0.33, "the_last_copy's_wavenumbers_cm-1": "228 288 353 516 617 2085", "structure_Å": "Si 2.10 6.46 1.23; H 2.41 7.10 2.55; Si 5.90 12.43 1.23; H 6.22 13.08 2.55; Si 0.94 4.38 1.24; H 0.58 3.80 2.58; Si 4.75 10.35 1.24; H 4.38 9.77 2.58"}}, {"copies": 8, "per_nm²": 5.1, "each_further_copy_eV": {"rev-vdW-DF2": -1.08, "r²SCAN+rVV10": -1.14, "optB88-vdW": -0.98, "RPBE": -0.75, "range": "0.39 eV, 39% of their mean size (0.16 eV without RPBE)", "signs": "agree"}, "mean_of_all_copies_eV": {"rev-vdW-DF2": -1.17, "r²SCAN+rVV10": -1.26, "optB88-vdW": -1.05, "RPBE": -0.84}, "in_rev-vdW-DF2": {"copies_by_their_bonds": {"Si to 2 Ir and 1 Si": 8}, "bonds_to_the_slab_Å": {"Si–Ir": "2.38 to 2.43", "Si–Si": "2.68 to 2.75"}, "to_the_nearest_other_copy_Å": "2.39", "contacts_of_bonding_length_between_copies": {"Si–Si": 4}, "mean_bader_charge_e": 0.55, "work_function_eV": 4.28, "largest_move_of_a_slab_atom_Å": 0.28, "the_last_copy's_wavenumbers_cm-1": "227 282 346 508 611 2081", "structure_Å": "Si 6.81 3.49 1.31; H 7.01 4.14 2.64; Si 11.50 0.51 1.31; H 11.70 1.16 2.64; Si -2.56 9.46 1.31; H -2.36 10.11 2.64; Si 2.13 6.48 1.31; H 2.33 7.13 2.64; Si 0.99 4.38 1.25; H 0.64 3.80 2.59; Si 5.67 1.39 1.25; H 5.33 0.81 2.59; Si 4.79 10.35 1.25; H 4.45 9.77 2.60; Si 9.48 7.36 1.25; H 9.13 6.78 2.59"}}, {"copies": 9, "per_nm²": 5.7, "each_further_copy_eV": {"rev-vdW-DF2": -0.48, "r²SCAN+rVV10": -0.65, "optB88-vdW": -0.25, "RPBE": -0.03, "range": "0.62 eV, 176% of their mean size (0.40 eV without RPBE)", "signs": "too near zero to tell"}, "mean_of_all_copies_eV": {"rev-vdW-DF2": -1.1, "r²SCAN+rVV10": -1.2, "optB88-vdW": -0.96, "RPBE": -0.75}, "in_rev-vdW-DF2": {"copies_by_their_bonds": {"Si to 2 Ir and 1 Si": 7, "Si to 1 Ir and 2 Si": 1, "Si to 1 Ir and 1 Si": 1}, "bonds_to_the_slab_Å": {"Si–Ir": "2.38 to 2.48", "Si–Si": "2.31 to 2.89"}, "to_the_nearest_other_copy_Å": "2.33 to 2.46", "contacts_of_bonding_length_between_copies": {"Si–Si": 5}, "mean_bader_charge_e": 0.47, "work_function_eV": 4.35, "largest_move_of_a_slab_atom_Å": 0.35, "the_last_copy_is_bonded": "Si to 2 Ir and 1 Si", "the_last_copy's_wavenumbers_cm-1": "225 287 348 518 614 2083", "structure_Å": "Si 5.61 1.36 1.24; H 5.25 0.80 2.59; Si 6.75 3.46 1.26; H 7.01 4.10 2.58; Si 4.52 9.01 1.30; H 5.13 9.48 2.59; Si 1.41 7.37 1.50; H 1.06 8.68 2.20; Si 12.48 1.18 1.24; H 12.09 0.61 2.57; Si -2.54 9.38 1.22; H -2.18 10.00 2.54; Si 3.64 6.73 1.61; H 4.14 5.98 2.81; Si 0.68 3.12 1.26; H 1.13 3.67 2.59; Si -3.74 7.33 1.24; H -4.10 6.74 2.58"}}, {"copies": 10, "per_nm²": 6.4, "each_further_copy_eV": {"rev-vdW-DF2": -0.31, "r²SCAN+rVV10": -0.32, "optB88-vdW": -0.16, "RPBE": 0.16, "range": "0.48 eV, 202% of their mean size (0.16 eV without RPBE)", "signs": "differ, but only by RPBE's"}, "mean_of_all_copies_eV": {"rev-vdW-DF2": -1.02, "r²SCAN+rVV10": -1.11, "optB88-vdW": -0.88, "RPBE": -0.66}, "in_rev-vdW-DF2": {"copies_by_their_bonds": {"Si to 2 Ir and 1 Si": 6, "Si to 1 Ir and 1 Si": 3, "H to 1 Si; Si to 2 Ir and 1 Si": 1}, "bonds_to_the_slab_Å": {"H–Si": "1.77", "Si–Ir": "2.38 to 2.70", "Si–Si": "2.30 to 2.77"}, "to_the_nearest_other_copy_Å": "2.32 to 2.48", "contacts_of_bonding_length_between_copies": {"Si–Si": 6}, "mean_bader_charge_e": 0.39, "work_function_eV": 4.46, "largest_move_of_a_slab_atom_Å": 0.41, "the_last_copy_is_bonded": "Si to 2 Ir and 1 Si", "the_last_copy's_wavenumbers_cm-1": "226 284 350 521 615 2084", "structure_Å": "Si 1.39 7.29 1.54; H 1.06 8.51 2.37; Si 0.68 3.11 1.25; H 1.12 3.66 2.58; Si 3.63 6.69 1.58; H 4.20 5.97 2.78; Si 6.58 3.70 1.26; H 6.96 4.60 2.40; Si 9.40 7.31 1.24; H 9.02 6.74 2.57; Si 4.45 9.00 1.22; H 5.02 9.53 2.51; Si -2.58 9.37 1.20; H -2.21 10.01 2.51; Si 0.10 12.35 1.14; H 0.22 10.73 1.56; Si 7.58 1.54 1.88; H 8.00 1.94 3.27; Si -6.28 13.11 1.25; H -6.62 12.53 2.59"}}, {"copies": 12, "per_nm²": 7.6, "each_further_copy_eV": {"rev-vdW-DF2": -0.18, "r²SCAN+rVV10": -0.16, "optB88-vdW": -0.08, "RPBE": 0.24, "range": "0.42 eV, 255% of their mean size (0.10 eV without RPBE)", "signs": "differ, but only by RPBE's"}, "mean_of_all_copies_eV": {"rev-vdW-DF2": -0.88, "r²SCAN+rVV10": -0.95, "optB88-vdW": -0.75, "RPBE": -0.51}, "in_rev-vdW-DF2": {"copies_by_their_bonds": {"Si to 2 Ir and 1 Si": 7, "Si to 1 Ir and 1 Si": 5}, "bonds_to_the_slab_Å": {"Si–Ir": "2.37 to 2.70", "Si–Si": "2.27 to 2.93"}, "to_the_nearest_other_copy_Å": "2.33 to 2.46", "contacts_of_bonding_length_between_copies": {"Si–Si": 9}, "mean_bader_charge_e": 0.34, "work_function_eV": 4.46, "largest_move_of_a_slab_atom_Å": 0.42, "the_last_copy_is_bonded": "Si to 1 Ir and 1 Si", "the_last_copy's_wavenumbers_cm-1": "247 296 302 527 580 2046", "structure_Å": "Si 9.44 7.35 1.23; H 9.03 6.84 2.58; Si 3.63 6.73 1.55; H 4.17 5.93 2.71; Si -2.58 9.44 1.20; H -2.25 10.06 2.53; Si 4.49 9.01 1.25; H 5.05 9.51 2.56; Si 6.87 3.81 1.32; H 7.43 4.66 2.43; Si 11.74 0.86 1.24; H 11.06 -0.11 2.17; Si 1.39 7.36 1.50; H 1.09 8.63 2.28; Si 7.85 1.47 1.87; H 8.20 2.04 3.22; Si 1.07 3.13 1.19; H 1.77 3.91 2.27; Si 0.29 12.31 1.30; H -0.02 11.05 2.07; Si 4.92 2.54 1.95; H 4.31 2.48 3.31; Si -1.29 3.10 1.89; H -1.00 3.73 3.22"}}, {"copies": 16, "per_nm²": 10.2, "each_further_copy_eV": {"rev-vdW-DF2": -0.06, "r²SCAN+rVV10": 0.0, "optB88-vdW": 0.04, "RPBE": 0.33, "range": "0.39 eV, 363% of their mean size (0.10 eV without RPBE)", "signs": "differ"}, "mean_of_all_copies_eV": {"rev-vdW-DF2": -0.68, "r²SCAN+rVV10": -0.71, "optB88-vdW": -0.55, "RPBE": -0.3}, "in_rev-vdW-DF2": {"copies_by_their_bonds": {"Si to 2 Ir and 1 Si": 7, "Si to 1 Ir and 1 Si": 3, "Si to 1 Ir": 2, "Si to 2 Ir": 2, "Si to 1 Si": 2}, "bonds_to_the_slab_Å": {"Si–Ir": "2.39 to 2.86", "Si–Si": "2.24 to 2.80"}, "to_the_nearest_other_copy_Å": "2.30 to 2.43", "contacts_of_bonding_length_between_copies": {"Si–Si": 17}, "mean_bader_charge_e": 0.3, "work_function_eV": 4.55, "largest_move_of_a_slab_atom_Å": 0.43, "the_last_copy_is_bonded": "Si to 1 Si", "the_last_copy's_wavenumbers_cm-1": "284 294 320 512 584 2091", "structure_Å": "Si -0.96 2.81 1.61; H -1.54 3.34 2.88; Si 3.84 -0.11 1.59; H 3.17 0.32 2.86; Si 3.99 9.71 1.54; H 3.23 10.42 2.65; Si 8.53 6.83 1.69; H 7.86 7.64 2.77; Si 6.28 1.45 1.19; H 6.47 0.69 2.49; Si 6.21 10.64 1.50; H 6.91 10.12 2.72; Si -2.35 7.22 1.38; H -1.46 6.65 2.45; Si 1.46 4.48 1.22; H 1.61 3.75 2.54; Si 6.78 3.77 1.52; H 5.79 4.17 2.61; Si 10.57 0.74 1.75; H 10.14 1.30 3.08; Si -3.06 9.55 1.49; H -3.17 9.92 2.94; Si 2.11 6.78 1.46; H 1.31 7.37 2.61; Si 0.36 0.94 1.86; H 0.67 0.25 3.15; Si -0.33 10.00 1.92; H -0.26 9.26 3.22; Si 4.33 7.42 2.09; H 4.70 7.02 3.49; Si 8.89 4.56 2.21; H 9.37 4.25 3.60"}}, {"copies": 18, "per_nm²": 11.4, "each_further_copy_eV": {"rev-vdW-DF2": 0.59, "r²SCAN+rVV10": 0.6, "optB88-vdW": 0.64, "RPBE": 0.95, "range": "0.36 eV, 52% of their mean size (0.05 eV without RPBE)", "signs": "agree"}, "mean_of_all_copies_eV": {"rev-vdW-DF2": -0.53, "r²SCAN+rVV10": -0.57, "optB88-vdW": -0.42, "RPBE": -0.16}, "in_rev-vdW-DF2": {"copies_by_their_bonds": {"Si to 1 Ir and 1 Si": 6, "Si to 2 Ir and 1 Si": 4, "Si to 1 Si": 3, "Si to 2 Ir": 2, "Si to 1 Ir": 1, "Si to 4 Ir and 2 Si": 1, "no bond to the slab": 1}, "bonds_to_the_slab_Å": {"Si–Ir": "2.36 to 2.79", "Si–Si": "2.36 to 2.86"}, "to_the_nearest_other_copy_Å": "2.28 to 3.07", "contacts_of_bonding_length_between_copies": {"Si–Si": 17, "H–Si": 2}, "mean_bader_charge_e": 0.28, "work_function_eV": 4.4, "largest_move_of_a_slab_atom_Å": 0.67, "the_last_copy_is_bonded": "Si to 1 Si", "the_last_copy's_wavenumbers_cm-1": "236 292 337 550 586 2008", "structure_Å": "Si 0.85 3.94 1.34; H 1.66 4.97 2.10; Si 4.55 1.72 1.70; H 3.52 1.91 2.78; Si -1.22 4.04 2.57; H -1.42 3.52 3.97; Si -2.31 10.03 1.41; H -1.24 10.77 2.16; Si 4.36 11.27 2.00; H 3.58 11.36 3.28; Si 5.04 9.11 1.36; H 6.32 8.82 2.31; Si -0.66 6.33 2.59; H 0.22 6.86 3.69; Si 6.10 3.80 1.78; H 5.63 4.70 2.89; Si 0.94 12.44 1.76; H 0.99 11.18 2.58; Si 3.91 6.75 1.66; H 4.21 6.22 3.02; Si 7.91 2.32 2.10; H 8.75 2.57 3.33; Si -2.29 7.59 1.57; H -3.65 7.55 2.49; Si 8.62 5.29 0.85; H 8.61 5.22 2.35; Si 2.41 8.45 1.38; H 1.61 8.83 2.60; Si 7.92 8.11 2.19; H 7.47 7.24 3.33; Si 11.67 0.89 1.48; H 11.13 1.88 2.51; Si 8.95 10.21 2.82; H 9.28 10.09 4.29; Si 0.69 0.51 2.33; H 0.98 1.31 3.59"}}, {"copies": 20, "per_nm²": 12.7, "each_further_copy_eV": {"rev-vdW-DF2": -0.02, "r²SCAN+rVV10": -0.06, "optB88-vdW": 0.23, "RPBE": 0.46, "range": "0.52 eV, 270% of their mean size (0.29 eV without RPBE)", "signs": "differ"}, "mean_of_all_copies_eV": {"rev-vdW-DF2": -0.48, "r²SCAN+rVV10": -0.52, "optB88-vdW": -0.35, "RPBE": -0.1}, "in_rev-vdW-DF2": {"copies_by_their_bonds": {"Si to 1 Si": 8, "Si to 1 Ir": 4, "Si to 1 Ir and 1 Si": 4, "Si to 2 Ir and 1 Si": 4}, "bonds_to_the_slab_Å": {"Si–Ir": "2.38 to 2.53", "Si–Si": "2.34 to 2.73"}, "to_the_nearest_other_copy_Å": "2.30 to 2.40", "contacts_of_bonding_length_between_copies": {"Si–Si": 20}, "mean_bader_charge_e": 0.19, "work_function_eV": 4.59, "largest_move_of_a_slab_atom_Å": 0.36, "the_last_copy_is_bonded": "Si to 2 Ir and 1 Si", "the_last_copy's_wavenumbers_cm-1": "244 283 384 553 685 2072", "structure_Å": "Si -0.40 3.44 1.74; H -1.55 3.14 2.67; Si 4.29 0.45 1.74; H 3.13 0.16 2.67; Si 3.41 9.41 1.74; H 2.25 9.11 2.67; Si 8.09 6.42 1.74; H 6.94 6.13 2.67; Si 4.92 2.61 2.29; H 5.11 3.32 3.61; Si 4.04 11.56 2.29; H 4.23 12.27 3.61; Si 8.73 8.58 2.29; H 8.92 9.29 3.61; Si 0.24 5.59 2.29; H 0.43 6.30 3.61; Si 5.02 7.81 2.29; H 4.89 7.21 3.67; Si 9.71 4.82 2.29; H 9.58 4.23 3.67; Si 1.22 1.84 2.29; H 1.09 1.24 3.67; Si 0.34 10.79 2.29; H 0.21 10.20 3.67; Si 6.49 9.49 1.74; H 6.67 10.65 2.70; Si -2.00 6.50 1.74; H -1.82 7.66 2.69; Si 2.69 3.52 1.74; H 2.87 4.68 2.70; Si 7.38 0.54 1.74; H 7.56 1.69 2.70; Si 6.87 3.41 1.13; H 7.47 3.99 2.37; Si 11.55 0.42 1.12; H 12.16 1.00 2.37; Si -2.51 9.38 1.13; H -1.90 9.96 2.37; Si 2.18 6.39 1.13; H 2.78 6.97 2.37"}}], "denser_layers": "With 22 copies DFT's relaxations left no such layer: a copy broke up (2 starts). So the last row is where the search ended, and a real layer may saturate before or after it.", "unevenness": "In rev-vdW-DF2 these counts lie above patches of a thinner and a denser layer: 18 (0.61 eV a cell). Either the copies gather into islands, or the cell or the search missed a lower arrangement.", "lower_structures": ["In rev-vdW-DF2, with 8 in the cell, a start in which a copy broke up ended 0.19 eV a cell lower, so that layer is at best metastable.", "In rev-vdW-DF2, with 16 in the cell, a start in which a copy broke up ended 0.26 eV a cell lower, so that layer is at best metastable.", "In rev-vdW-DF2, with 18 in the cell, a start in which a copy broke up ended 0.32 eV a cell lower, so that layer is at best metastable."], "whether_the_methods_agree_on_further_copies": {"margin_eV": 0.05, "on_each_member's_sign": {"agree": 4, "disagree": 4, "too_close_to_tell": 1}, "on_each_pair's_order": {"agree": 34, "disagree": 1, "too_close_to_tell": 1}}, "run_times": ["a search for a fragment's layers with the learned potential PET-MAD (144 atoms): 5,617 s on 16 vCPUs (AMD EPYC).", "anneals by molecular dynamics, and relaxations with a learned potential, and not DFT, 10 runs (98 to 140 atoms): 92 to 148 s each on one shared H100.", "relaxations with a learned potential, and not DFT, 10 runs (98 to 140 atoms): 1 to 4 s each on one shared H100.", "rev-vdW-DF2 relaxation of a slab in our DFT code, 36 runs (96 to 140 atoms): 55 to 502 s each on 16 vCPUs (AMD EPYC, Intel Xeon).", "rev-vdW-DF2 single point on a slab in our DFT code, with a search for lower electronic states, 11 runs (96 to 136 atoms): 29 to 436 s each on 16 vCPUs (AMD EPYC).", "r²SCAN+rVV10 single point on a slab in our DFT code, with a search for lower electronic states, 10 runs (96 to 136 atoms): 116 to 234 s each on 16 vCPUs (AMD EPYC).", "optB88-vdW single point on a slab in our DFT code, with a search for lower electronic states, 10 runs (96 to 136 atoms): 31 to 75 s each on 16 vCPUs (AMD EPYC).", "RPBE single point on a slab in our DFT code, with a search for lower electronic states, 10 runs (96 to 136 atoms): 21 to 45 s each on 16 vCPUs (AMD EPYC, Intel Xeon).", "rev-vdW-DF2 force constants of an adsorbate by finite differences in our DFT code, 9 runs (98 to 136 atoms): 222 to 376 s each on 16 vCPUs (AMD EPYC, Intel Xeon)."]}